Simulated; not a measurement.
{"formula": "Hf2ZrNi4Bi4", "space_group": "I-42m", "property": "dielectric response", "method": {"name": "r²SCAN perturbation theory, at 0 K", "program": "dft", "known_error": "In our tests of r²SCAN on salts of Pb or Bi, without spin–orbit coupling, the static permittivity was typically 17% from the measured one and up to 68% (12 crystals), and the electronic permittivity was typically 26% too low where it was over 10 (6 crystals)."}, "notes": ["The indices and the reflectance, at normal incidence, hold well below the gap and above the vibrations, and the polarisability is by Clausius and Mossotti's relation. A single permittivity is a mean over directions, and the single index and the reflectance follow from the mean electronic permittivity. The principal indices are listed lowest first, and the birefringence is their spread.", "Tensors have x along a and y in the plane of a and b, and a Born tensor is that of the atom at its site's listed position, with a row for each direction of the field. An element's sites are numbered in the structure's order.", "The listed frequencies are harmonic, at Γ and transverse, with each degenerate set given once. Stability away from Γ wasn't calculated.", "The static permittivity is for a cell that keeps its shape, so it leaves out any part from a piezoelectric strain."], "caution": "Some of these results are doubtful; see the notes after them.", "structure": {"cell": {"a": 6.191, "c": 12.17}, "sites": [["Hf", "4d", 0, 0.5, 0.25], ["Zr", "2a", 0, 0, 0], ["Ni", "8i", 0.2347, 0.2347, 0.1311], ["Bi", "4c", 0, 0.5, 0], ["Bi", "4e", 0, 0, 0.2686]], "relaxed_in": "r²SCAN", "starting_structure": "a calculated one from the Open Quantum Materials Database"}, "values": {"static_permittivity": 24.3, "electronic_permittivity": 20.3, "ionic_permittivity": 3.99, "refractive_index": 4.51, "principal_refractive_indices": [4.451, 4.536, 4.536], "birefringence": 0.085, "reflectance_below_the_gap": 0.406, "electronic_polarisability_Å3_per_formula_unit": 48.2, "static_permittivity_tensor": [[24.6, 0, 0], [0, 24.6, 0], [0, 0, 23.7]], "electronic_permittivity_tensor": [[20.6, 0, 0], [0, 20.6, 0], [0, 0, 19.8]], "born_charges_e": [{"site": "Hf", "mean": 2.64, "tensor": [[2.52, 0.4, 0], [-0.4, 2.52, 0], [0, 0, 2.88]]}, {"site": "Zr", "mean": 2.58, "tensor": [[2.92, 0, 0], [0, 2.92, 0], [0, 0, 1.91]]}, {"site": "Ni", "mean": -3.04, "tensor": [[-3.06, 0.16, 0.02], [0.16, -3.06, 0.02], [-0.51, -0.51, -3.01]]}, {"site": "Bi1", "mean": 0.85, "tensor": [[1.38, 0, 0], [0, 0.61, 0], [0, 0, 0.56]]}, {"site": "Bi2", "mean": 1.31, "tensor": [[1.15, 0.1, 0], [0.1, 1.15, 0], [0, 0, 1.63]]}], "infrared_active_frequencies_cm-1": [73, 82, 83, 92, 135, 141, 155, 169, 185, 196, 200, 211, 215, 228], "permittivity_that_each_adds": [0.01, 0.09, 0.01, 0.0, 0.04, 0.01, 0.0, 0.12, 0.0, 0.61, 0.7, 0.4, 0.78, 1.23], "other_optical_frequencies_cm-1": [83, 117, 130, 185, 206, 212, 222], "highest_polar_longitudinal_frequency_cm-1": 240}, "ground_state": {"method": "r²SCAN", "program": "dft", "energy_above_hull_meV_per_atom": 0, "magnetic_order": "none"}, "notes_on_the_results": {"notes": ["The k-mesh may be coarse for the vibrations. It wasn't refined further, since a small error in their forces would change the static permittivity by under 4%.", "The least direct gap is only 1.06 eV in r²SCAN, whose gaps are usually too narrow, and spin–orbit coupling is left out, so the electronic permittivity and the figures that follow from it may be far off.", "Of the 3.99 that the ions add to the mean permittivity, 1.23 comes from the vibration at 228 cm⁻¹ (kinetic energy 60% Ni and 31% Zr), 0.78 from that at 215 cm⁻¹ (80% Ni and 17% Zr) and 0.70 from that at 200 cm⁻¹ (75% Ni and 15% Bi). The lowest vibration that adds 0.1 or more is at 169 cm⁻¹ (35% Zr, 29% Bi and 28% Hf), and adds 0.12. The polar vibrations' mean frequency, weighted by what each adds and taken over inverse squares, is 208 cm⁻¹. That leaves out those under 135 cm⁻¹, which together add only 0.10.", "The lowest optical vibration's kinetic energy is 86% Bi and 11% Hf, and the highest one's 60% Ni and 31% Zr.", "The remaining notes are on the crystal's structure and ground state.", "Spin–orbit coupling narrows the gap in r²SCAN little, if at all. In our tests on such compounds of Pb, Bi or Po, that gap was typically 20 to 30% narrower than HSE06's, which may itself be too wide."]}, "run_times": {"this_property": ["r²SCAN DFPT Γ-point phonons, permittivity and Born charges with their ground state (11 atoms, 5×5×5 k-mesh, further k-points of its own for the field's response): 1.9 min on 16 vCPUs (Intel Xeon)."]}}